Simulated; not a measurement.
{"formula": "YbAlPO", "space_group": "Pmc2_1", "property": "band gap", "method": {"name": "HSE06, without phonons or spin–orbit coupling, but for the values that name the coupling", "program": "dft", "known_error": "In our tests on two compounds of divalent ytterbium, HSE06's gap without spin–orbit coupling was 0.3 and 0.85 eV narrower than the measured one."}, "notes": ["The change that spin–orbit coupling makes to the gap is from HSE06 made self-consistent with it.", "HSE06 puts ytterbium's filled 4f levels too high, so a gap that starts from them is too narrow, and far too narrow with the coupling.", "Coordinates of k are in the reciprocal axes of the conventional cell.", "The remaining notes are on the crystal's structure and ground state.", "r²SCAN binds trivalent Yb too weakly, by about 0.6 eV for each Yb atom beyond its usual error, and divalent YbCl₂ by 0.4, in our tests against measurement.", "r²SCAN puts ytterbium's filled 4f states too high, so the real gap may be much wider than r²SCAN's."], "structure": {"cell": {"a": 4.009, "b": 6.641, "c": 5.594}, "sites": [["Yb", "2a", 0, 0.2114, 0], ["Al", "2b", 0.5, 0.3789, 0.4015], ["P", "2a", 0, 0.2153, 0.5032], ["O", "2b", 0.5, 0.3872, 0.0697]], "relaxed_in": "r²SCAN", "starting_structure": "a calculated one from the Open Quantum Materials Database"}, "values": {"band_gap_eV": 1.51, "gap_type": "indirect", "valence_top_at": "zone-boundary point k = (0.5, 0, 0)", "conduction_bottom_at": "Γ", "least_direct_gap_eV": 1.6, "least_direct_gap_at": "Γ", "band_gap_with_spin_orbit_eV": 1.07, "least_direct_gap_with_spin_orbit_eV": 1.12}, "ground_state": {"method": "r²SCAN", "program": "dft", "energy_above_hull_meV_per_atom": 125, "band_gap_eV": 0.18, "band_gap_with_spin_orbit_eV": 0.0, "magnetic_order": "none"}, "notes_on_the_results": {"notes": ["The remaining notes are on the crystal's structure and ground state.", "Spin–orbit coupling takes the ground state's density of states at the Fermi level from 0.00 to 1.21 per eV per atom."]}, "run_times": {"this_property": ["HSE06 single point with band energies (8 atoms, 108 k-points, bands at 7 k-points): 87 s on 16 vCPUs (AMD EPYC).", "HSE06+SOC single point with band energies (8 atoms, 108 k-points, bands at 1 k-point): 11 min on 16 vCPUs (Intel Xeon).", "Together these used 3.2 vCPU-hours."]}}